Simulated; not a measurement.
{"material": "amorphous Si₆₆H₃₄ at 2.067 g/cm³", "nominal_atomic_percent": {"H": 34.0, "Si": 66.0}, "how_its_cells_were_made": "Learned potentials (NEPs) cooled 6 melts of about 130 atoms (starting temperature 1900 to 2200 K) at 4.2 to 71 K/ps, at the stated density. Of several coolings of each, the amorphous one of lowest energy was annealed by the learned potential PET-MAD. The amorphous ones were 6 from NEP89. VASP, in r²SCAN+rVV10 without spin, then relaxed each glass's atoms at 0 K. Springs hindered gas molecules from forming while it was hot. The density is an input. So fast a quench leaves far more dangling bonds than a real film has, and the composition may really crystallise or unmix.", "cells": 6, "density": {"method": "It's an input.", "g_per_cm3": 2.07}, "pressure": {"method": "The static pressure at that density, in r²SCAN+rVV10 by our DFT code.", "known_error": "It was within 1.5 GPa of VASP's in 19 films. It depends on the quench, and isn't a prediction of a deposited film's stress.", "gpa": 3.6}, "thermal_conductivity": {"method": "Calculated by the harmonic theory of Allen and Feldman, in r²SCAN+rVV10 without spin, by our plane-wave PAW DFT code. That relaxed each cell's atoms again at its volume, to 0.003 eV/Å, and found its force constants by perturbation theory, at 500 eV and the k-point (¼, ¼, ¼). They were interpolated to 4×4×4 wavevectors, with the long-ranged forces of the Born charges. Those forces are left out in cell 6, where the filled and empty levels at that k-point, which may be a defect's, lie within 0.5 eV, and the levels there are smeared by 0.05 eV. A mode's diffusivity sums its couplings to the others by the heat flux, and we gave that sum's delta function a Gaussian's standard deviation of 1.1 to 1.2 meV, which is four spacings of the lower half of the modes. The modes have Bose–Einstein statistics, and the structure is frozen at every temperature. Anharmonicity, the long free paths of sound waves, any electrons' heat and a film's interfaces are left out.", "known_error": "It failed its check, and can read far too low. For 17 films of silicon nitride, silicon and carbon at room temperature, it gave a median 0.7 of the measured value, and 0.4 to 1.0 for eight in ten. It told them apart no better than one constant does. Hydrogenated silicon came out at a third of the measured value, and a bulk diamond-like carbon at under a tenth. Three carbon films read 0.8 to 1.5 at room temperature, and 0.4 to 0.9 at 100 K.", "numerical_tests": "In tests on ten networks' cells, more k-points moved the value at 300 K by 1% or less, and the Born charges' forces by up to 3%. Twice the atoms raised silicon's by 11%. VASP's force constants, with our own sum, agreed within about 1% in one cell.", "cautions": ["Some of these results are doubtful; see the notes after them."], "at_300_k_w_per_m_k": 0.527, "its_standard_error_over_the_cells": 0.008, "by_cell_at_300_k_w_per_m_k": {"1": 0.489, "2": 0.536, "3": 0.547, "4": 0.536, "5": 0.537, "6": 0.519}, "thermal_diffusivity_at_300_k_mm2_per_s": 0.299, "by_temperature_w_per_m_k": {"100 K": 0.326, "150 K": 0.414, "200 K": 0.469, "250 K": 0.504, "300 K": 0.527, "400 K": 0.555, "500 K": 0.569, "600 K": 0.578}, "notes_on_the_results": {"cautions": ["In cells 2 and 3, halving or doubling the Gaussian changes the value at 100 K by 10 to 12%."]}}, "minimum_thermal_conductivity": {"method": "Cahill and Pohl's formula, for comparison, with the speeds of sound from Voigt's averages of VASP's r²SCAN+rVV10 elastic constants. For those a learned potential proposed how the ions follow a strain.", "known_error": "For 17 films, the value at 300 K was a median 0.75 of the measured one, and 0.55 to 1.5 for eight in ten. It told them apart no better than one constant does.", "longitudinal_and_transverse_speeds_km_per_s": [6.77, 3.86], "at_300_k_w_per_m_k": 1.1, "at_high_temperature_w_per_m_k": 1.3}, "thermodynamics": {"method": "Our harmonic sums over the same r²SCAN+rVV10 modes of our DFT code, at constant volume.", "known_error": "They weren't checked against measurements. They leave out anharmonicity, expansion, the glass transition and the configurational entropy.", "heat_capacity_j_per_g_k": {"100 K": 0.321, "150 K": 0.499, "200 K": 0.649, "250 K": 0.766, "300 K": 0.854, "400 K": 0.969, "500 K": 1.04, "600 K": 1.09}, "vibrational_entropy_at_300_k_j_per_k_and_mole_of_atoms": 15.8, "zero_point_energy_mev_per_atom": 111.0}, "vibrations": {"method": "Our sums over the same harmonic r²SCAN+rVV10 modes and Allen–Feldman diffusivities of our DFT code, with the cells pooled. A participation ratio is 1 where all atoms share a mode's energy equally.", "known_error": "They weren't checked against measurements. In four cells of various glasses, VASP's wavenumbers agreed within about 5 cm⁻¹ (root mean square). So small a cell describes the lowest band poorly, and overstates a localised mode's participation ratio.", "columns": ["per cent of the modes", "their mean diffusivity in mm²/s", "per cent of the conductivity at 300 K", "their mean participation ratio at Γ", "per cent of the infrared intensity at Γ, by the Born charges of cells 1, 2, 3, 4 and 5"], "by_wavenumber_per_cm": {"0 to 100": [4.9, 0.942, 23.8, 0.34, 0.5], "100 to 200": [19.6, 0.446, 43.5, 0.39, 1.8], "200 to 300": [7.9, 0.287, 10.5, 0.27, 1.3], "300 to 400": [10.0, 0.244, 10.0, 0.31, 1.8], "400 to 500": [17.2, 0.125, 7.7, 0.29, 3.2], "500 to 600": [13.0, 0.065, 2.6, 0.17, 12.5], "600 to 700": [9.3, 0.073, 1.7, 0.09, 28.7], "700 to 800": [3.7, 0.032, 0.2, 0.04, 9.9], "800 to 900": [1.7, 0.009, 0.0, 0.03, 6.6], "900 to 1000": [1.3, 0.006, 0.0, 0.03, 2.9], "1200 to 1300": [0.1, 0.0, 0.0, 0.01, 0.1], "1900 to 2000": [0.1, 0.001, 0.0, 0.01, 1.5], "2000 to 2100": [0.9, 0.001, 0.0, 0.01, 3.2], "2100 to 2200": [7.6, 0.005, 0.0, 0.02, 19.5], "2200 to 2300": [2.5, 0.003, 0.0, 0.01, 4.0]}}, "dielectric_response": {"method": "Perturbation theory in r²SCAN+rVV10 by our DFT code, on a shifted 2×2×2 mesh, with the ions' part from the harmonic modes at Γ. One soft mode can dominate that part in a cell, so these are medians over cells 1, 2, 3, 4 and 5.", "known_error": "These weren't checked against measurements, and defect levels in a quenched cell's gap can inflate them. In 16 cells the electronic constant was a median 7% above that of a method in VASP, and the static one 11%.", "electronic_dielectric_constant": 11.7, "static_dielectric_constant": 13.8, "mean_born_charges_e": {"H": -0.6, "Si": 0.31}}, "run_times": ["r²SCAN+rVV10 relaxation, perturbation theory with a field and Allen–Feldman sums in our DFT code, 5 runs (129 to 130 atoms): 1,712 to 2,219 s each on 16 vCPUs (AMD EPYC).", "r²SCAN+rVV10 relaxation, perturbation theory and Allen–Feldman sums in our DFT code (130 atoms): 1,621 s on 16 vCPUs (AMD EPYC)."]}